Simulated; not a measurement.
{"material": "amorphous Ti₀.₆Be₀.₄O₁.₁₆N₀.₂₉ on 4H-SiC", "family": "amorphous insulators on GaN and silicon carbide", "design": {"channel": "4H-SiC", "host": "Ti", "guest": "Be", "share": 0.4, "nitrogen": 0.2}, "what": "one periodic stack of amorphous Ti₀.₆Be₀.₄O₁.₁₆N₀.₂₉ and 4H-SiC(0001), with two interfaces", "formula": "Be18Ti27C120H24N16O60Si120", "method": "Quenched from the melt with the learned potential PET-MAD, and partly relaxed in r²SCAN with the channel's inner planes held. The barriers use this stack's line-up, HSE06 edges for the channel, and dielectric-dependent PBE0 edges for the vibrating glass. The channel is two mirrored halves, whose backs are capped with hydrogen and face each other across a gap.", "check_against_measurements": {"summary": "Barriers for holes were compared with 18 photoemission values from three groups, mostly of simple oxides on GaN. A change of insulator within one group's values was 0.63 eV off, against 1.03 eV for predicting no change, but among the metal oxides alone it was hardly better than predicting no change. Barriers for electrons failed the same check (1.6 eV off, no better than no change), and oxynitrides, the interface's own dipole and the other properties are unchecked.", "properties": {"barrier for holes": {"bar": "missed, with an error in a change of 0.63 eV, where 0.5 was allowed and predicting no change gives 1.03", "least_change_taken_as_resolved": "0.65 eV"}}, "failed": {"barrier for electrons": "an error in a change of 1.63 eV, against a bar of 0.50 and 1.60 for predicting no change"}}, "known_limit": "Against 12 measured cases on GaN and SiC, ten of this method's conduction edges were within about 0.8 eV, as often high as low. MgO's was about 3 eV too low, and that of an oxide of Al and Ti 1.5 eV too high. So a change in the barrier for electrons between insulators was no better than predicting none.", "caveats": ["By our own rule, a cell is partly crystallised if its cations' strongest Bragg peak is over half a perfect crystal's. Glassy ones have 0.15 to 0.4 of it, and some lie between.", "The hybrid's gaps of these glasses can miss those of real films by about 2 eV either way. Silica's is 9.9 eV against a measured 8.9 (Afanas'ev and Stesmans, 2000), and MgO's barriers on GaN are 2.3 eV for holes and 0.1 for electrons, against a measured 1.2 and 2.8 (Supardan and colleagues, 2019)."], "quench_ps": 14.4, "partly_crystallised": false, "strongest_bragg_peak_of_the_cations": 0.206, "barriers_ev": {"electrons": -0.886, "holes": 1.453}, "r2scan_gap_at_one_k_point_ev": 1.267, "largest_force_left_ev_angstrom": 0.112, "structure_from_learned_potential": {"lattice_angstrom": [[9.228, 5.328, 0.0], [-9.228, 5.328, 0.0], [0.0, 0.0, 44.989]], "sites_fractional": [["Si", 0.9941, 0.5026, 0.6089], ["Si", 0.164, 0.8349, 0.6091], ["Si", 0.9961, 0.9978, 0.6071], ["Si", 0.1617, 0.3358, 0.6094], ["Si", 0.3267, 0.6666, 0.6094], ["Si", 0.329, 0.1662, 0.6096], ["Si", 0.4916, 0.4972, 0.6099], ["Si", 0.6647, 0.8346, 0.6092], ["Si", 0.4966, 0.0026, 0.6111], ["Si", 0.6645, 0.3332, 0.6117], ["Si", 0.8265, 0.6657, 0.6082], ["Si", 0.8372, 0.1671, 0.6111], ["C", 0.163, 0.6681, 0.595], ["C", 0.3306, 0.0008, 0.5951], ["C", 0.1631, 0.1682, 0.5953], ["C", 0.3287, 0.5012, 0.5954], ["C", 0.4964, 0.8344, 0.5968], ["C", 0.4982, 0.3333, 0.5962], ["C", 0.6592, 0.6647, 0.5954], ["C", 0.8307, 0.9995, 0.5946], ["C", 0.6674, 0.1673, 0.5974], ["C", 0.8269, 0.499, 0.5952], ["C", 0.9968, 0.8317, 0.5944], ["C", 0.9972, 0.3365, 0.5953], ["Si", 0.1661, 0.6668, 0.5532], ["Si", 0.333, 0.0002, 0.5535], ["Si", 0.1662, 0.1671, 0.5533], ["Si", 0.3325, 0.5002, 0.5534], ["Si", 0.4993, 0.8338, 0.5539], ["Si", 0.5002, 0.3334, 0.5539], ["Si", 0.6651, 0.666, 0.5534], ["Si", 0.8327, 0.0001, 0.5531], ["Si", 0.6669, 0.167, 0.5544], ["Si", 0.8317, 0.4991, 0.5534], ["Si", 0.9998, 0.8329, 0.5528], ["Si", 0.9993, 0.3338, 0.5535], ["C", 0.1667, 0.5, 0.5393], ["C", 0.3333, 0.8333, 0.5393], ["C", 0.1667, 1.0, 0.5393], ["C", 0.3333, 0.3333, 0.5393], ["C", 0.5, 0.6667, 0.5393], ["C", 0.5, 0.1667, 0.5393], ["C", 0.6667, 0.5, 0.5393], ["C", 0.8333, 0.8333, 0.5393], ["C", 0.6667, 1.0, 0.5393], ["C", 0.8333, 0.3333, 0.5393], ["C", 0.0, 0.6667, 0.5393], ["C", 0.0, 0.1667, 0.5393], ["Si", 0.1667, 0.5, 0.4972], ["Si", 0.3333, 0.8333, 0.4972], ["Si", 0.1667, 1.0, 0.4972], ["Si", 0.3333, 0.3333, 0.4972], ["Si", 0.5, 0.6667, 0.4972], ["Si", 0.5, 0.1667, 0.4972], ["Si", 0.6667, 0.5, 0.4972], ["Si", 0.8333, 0.8333, 0.4972], ["Si", 0.6667, 1.0, 0.4972], ["Si", 0.8333, 0.3333, 0.4972], ["Si", 0.0, 0.6667, 0.4972], ["Si", 0.0, 0.1667, 0.4972], ["C", 0.1667, 0.6667, 0.4832], ["C", 0.3333, 0.0, 0.4832], ["C", 0.1667, 0.1667, 0.4832], ["C", 0.3333, 0.5, 0.4832], ["C", 0.5, 0.8333, 0.4832], ["C", 0.5, 0.3333, 0.4832], ["C", 0.6667, 0.6667, 0.4832], ["C", 0.8333, 0.0, 0.4832], ["C", 0.6667, 0.1667, 0.4832], ["C", 0.8333, 0.5, 0.4832], ["C", 0.0, 0.8333, 0.4832], ["C", 0.0, 0.3333, 0.4832], ["Si", 0.1667, 0.6667, 0.4412], ["Si", 0.3333, 0.0, 0.4412], ["Si", 0.1667, 0.1667, 0.4412], ["Si", 0.3333, 0.5, 0.4412], ["Si", 0.5, 0.8333, 0.4412], ["Si", 0.5, 0.3333, 0.4412], ["Si", 0.6667, 0.6667, 0.4412], ["Si", 0.8333, 0.0, 0.4412], ["Si", 0.6667, 0.1667, 0.4412], ["Si", 0.8333, 0.5, 0.4412], ["Si", 0.0, 0.8333, 0.4412], ["Si", 0.0, 0.3333, 0.4412], ["C", 1.0, 0.5, 0.4274], ["C", 0.1667, 0.8333, 0.4274], ["C", 0.0, 0.0, 0.4274], ["C", 0.1667, 0.3333, 0.4274], ["C", 0.3333, 0.6667, 0.4274], ["C", 0.3333, 0.1667, 0.4274], ["C", 0.5, 0.5, 0.4274], ["C", 0.6667, 0.8333, 0.4274], ["C", 0.5, 1.0, 0.4274], ["C", 0.6667, 0.3333, 0.4274], ["C", 0.8333, 0.6667, 0.4274], ["C", 0.8333, 0.1667, 0.4274], ["Si", 1.0, 0.5, 0.3853], ["Si", 0.1667, 0.8333, 0.3853], ["Si", 0.0, 0.0, 0.3853], ["Si", 0.1667, 0.3333, 0.3853], ["Si", 0.3333, 0.6667, 0.3853], ["Si", 0.3333, 0.1667, 0.3853], ["Si", 0.5, 0.5, 0.3853], ["Si", 0.6667, 0.8333, 0.3853], ["Si", 0.5, 1.0, 0.3853], ["Si", 0.6667, 0.3333, 0.3853], ["Si", 0.8333, 0.6667, 0.3853], ["Si", 0.8333, 0.1667, 0.3853], ["C", 0.1667, 0.6667, 0.3712], ["C", 0.3333, 0.0, 0.3712], ["C", 0.1667, 0.1667, 0.3712], ["C", 0.3333, 0.5, 0.3712], ["C", 0.5, 0.8333, 0.3712], ["C", 0.5, 0.3333, 0.3712], ["C", 0.6667, 0.6667, 0.3712], ["C", 0.8333, 0.0, 0.3712], ["C", 0.6667, 0.1667, 0.3712], ["C", 0.8333, 0.5, 0.3712], ["C", 0.0, 0.8333, 0.3712], ["C", 0.0, 0.3333, 0.3712], ["H", 0.1667, 0.6667, 0.3475], ["H", 0.3333, 0.0, 0.3475], ["H", 0.1667, 0.1667, 0.3475], ["H", 0.3333, 0.5, 0.3475], ["H", 0.5, 0.8333, 0.3475], ["H", 0.5, 0.3333, 0.3475], ["H", 0.6667, 0.6667, 0.3475], ["H", 0.8333, 0.0, 0.3475], ["H", 0.6667, 0.1667, 0.3475], ["H", 0.8333, 0.5, 0.3475], ["H", 0.0, 0.8333, 0.3475], ["H", 0.0, 0.3333, 0.3475], ["Si", 0.0022, 0.5046, 0.9998], ["Si", 0.1691, 0.8396, 0.0019], ["Si", 0.0044, 0.0061, 0.0013], ["Si", 0.1711, 0.3381, 0.9995], ["Si", 0.3353, 0.6695, 0.9999], ["Si", 0.3348, 0.1694, 0.9985], ["Si", 0.5021, 0.5015, 0.0016], ["Si", 0.6706, 0.8347, 0.9994], ["Si", 0.5, 0.9999, 0.9991], ["Si", 0.6703, 0.3338, 0.9995], ["Si", 0.8401, 0.6707, 0.0001], ["Si", 0.8389, 0.1697, 0.9993], ["C", 0.1685, 0.6707, 0.0141], ["C", 0.3371, 0.0049, 0.014], ["C", 0.1715, 0.1719, 0.0142], ["C", 0.3357, 0.5036, 0.0144], ["C", 0.5025, 0.8354, 0.0133], ["C", 0.5024, 0.3333, 0.0135], ["C", 0.6707, 0.6682, 0.0136], ["C", 0.8359, 0.0032, 0.0137], ["C", 0.6692, 0.1657, 0.013], ["C", 0.8346, 0.5012, 0.014], ["C", 0.0022, 0.8383, 0.015], ["C", 0.003, 0.3371, 0.0136], ["Si", 0.1668, 0.6671, 0.056], ["Si", 0.3343, 0.0013, 0.0559], ["Si", 0.168, 0.1679, 0.0559], ["Si", 0.3334, 0.5005, 0.0561], ["Si", 0.5003, 0.8338, 0.0555], ["Si", 0.5001, 0.3328, 0.0557], ["Si", 0.6675, 0.667, 0.0558], ["Si", 0.8337, 0.0008, 0.0558], ["Si", 0.6671, 0.1662, 0.0555], ["Si", 0.8333, 0.5, 0.0558], ["Si", 0.0002, 0.8341, 0.0565], ["Si", 0.0004, 0.3339, 0.0557], ["C", 0.1667, 0.5, 0.0698], ["C", 0.3333, 0.8333, 0.0698], ["C", 0.1667, 1.0, 0.0698], ["C", 0.3333, 0.3333, 0.0698], ["C", 0.5, 0.6667, 0.0698], ["C", 0.5, 0.1667, 0.0698], ["C", 0.6667, 0.5, 0.0698], ["C", 0.8333, 0.8333, 0.0698], ["C", 0.6667, 1.0, 0.0698], ["C", 0.8333, 0.3333, 0.0698], ["C", 0.0, 0.6667, 0.0698], ["C", 0.0, 0.1667, 0.0698], ["Si", 0.1667, 0.5, 0.1119], ["Si", 0.3333, 0.8333, 0.1119], ["Si", 0.1667, 1.0, 0.1119], ["Si", 0.3333, 0.3333, 0.1119], ["Si", 0.5, 0.6667, 0.1119], ["Si", 0.5, 0.1667, 0.1119], ["Si", 0.6667, 0.5, 0.1119], ["Si", 0.8333, 0.8333, 0.1119], ["Si", 0.6667, 1.0, 0.1119], ["Si", 0.8333, 0.3333, 0.1119], ["Si", 0.0, 0.6667, 0.1119], ["Si", 0.0, 0.1667, 0.1119], ["C", 0.1667, 0.6667, 0.1259], ["C", 0.3333, 0.0, 0.1259], ["C", 0.1667, 0.1667, 0.1259], ["C", 0.3333, 0.5, 0.1259], ["C", 0.5, 0.8333, 0.1259], ["C", 0.5, 0.3333, 0.1259], ["C", 0.6667, 0.6667, 0.1259], ["C", 0.8333, 0.0, 0.1259], ["C", 0.6667, 0.1667, 0.1259], ["C", 0.8333, 0.5, 0.1259], ["C", 0.0, 0.8333, 0.1259], ["C", 0.0, 0.3333, 0.1259], ["Si", 0.1667, 0.6667, 0.1679], ["Si", 0.3333, 0.0, 0.1679], ["Si", 0.1667, 0.1667, 0.1679], ["Si", 0.3333, 0.5, 0.1679], ["Si", 0.5, 0.8333, 0.1679], ["Si", 0.5, 0.3333, 0.1679], ["Si", 0.6667, 0.6667, 0.1679], ["Si", 0.8333, 0.0, 0.1679], ["Si", 0.6667, 0.1667, 0.1679], ["Si", 0.8333, 0.5, 0.1679], ["Si", 0.0, 0.8333, 0.1679], ["Si", 0.0, 0.3333, 0.1679], ["C", 1.0, 0.5, 0.1818], ["C", 0.1667, 0.8333, 0.1818], ["C", 0.0, 0.0, 0.1818], ["C", 0.1667, 0.3333, 0.1818], ["C", 0.3333, 0.6667, 0.1818], ["C", 0.3333, 0.1667, 0.1818], ["C", 0.5, 0.5, 0.1818], ["C", 0.6667, 0.8333, 0.1818], ["C", 0.5, 1.0, 0.1818], ["C", 0.6667, 0.3333, 0.1818], ["C", 0.8333, 0.6667, 0.1818], ["C", 0.8333, 0.1667, 0.1818], ["Si", 1.0, 0.5, 0.2239], ["Si", 0.1667, 0.8333, 0.2239], ["Si", 0.0, 0.0, 0.2239], ["Si", 0.1667, 0.3333, 0.2239], ["Si", 0.3333, 0.6667, 0.2239], ["Si", 0.3333, 0.1667, 0.2239], ["Si", 0.5, 0.5, 0.2239], ["Si", 0.6667, 0.8333, 0.2239], ["Si", 0.5, 1.0, 0.2239], ["Si", 0.6667, 0.3333, 0.2239], ["Si", 0.8333, 0.6667, 0.2239], ["Si", 0.8333, 0.1667, 0.2239], ["C", 0.1667, 0.6667, 0.2379], ["C", 0.3333, 0.0, 0.2379], ["C", 0.1667, 0.1667, 0.2379], ["C", 0.3333, 0.5, 0.2379], ["C", 0.5, 0.8333, 0.2379], ["C", 0.5, 0.3333, 0.2379], ["C", 0.6667, 0.6667, 0.2379], ["C", 0.8333, 0.0, 0.2379], ["C", 0.6667, 0.1667, 0.2379], ["C", 0.8333, 0.5, 0.2379], ["C", 0.0, 0.8333, 0.2379], ["C", 0.0, 0.3333, 0.2379], ["H", 0.1667, 0.6667, 0.2617], ["H", 0.3333, 0.0, 0.2617], ["H", 0.1667, 0.1667, 0.2617], ["H", 0.3333, 0.5, 0.2617], ["H", 0.5, 0.8333, 0.2617], ["H", 0.5, 0.3333, 0.2617], ["H", 0.6667, 0.6667, 0.2617], ["H", 0.8333, 0.0, 0.2617], ["H", 0.6667, 0.1667, 0.2617], ["H", 0.8333, 0.5, 0.2617], ["H", 0.0, 0.8333, 0.2617], ["H", 0.0, 0.3333, 0.2617], ["N", 0.163, 0.8333, 0.6482], ["Ti", 0.0137, 0.4826, 0.7143], ["O", 0.3194, 0.4876, 0.9141], ["O", 0.0496, 0.2506, 0.752], ["O", 0.8631, 0.1799, 0.9617], ["O", 0.1408, 0.9888, 0.793], ["Be", 0.2357, 0.7359, 0.6641], ["O", 0.9844, 0.7751, 0.8683], ["N", 0.5012, 0.339, 0.9135], ["O", 0.0201, 0.024, 0.9647], ["Be", 0.0007, 0.2459, 0.8962], ["N", 0.431, 0.0261, 0.9055], ["Ti", 0.1856, 0.8695, 0.7744], ["O", 0.0611, 0.4318, 0.8138], ["O", 0.5915, 0.7974, 0.8076], ["Be", 0.994, 0.4045, 0.8465], ["Be", 0.5641, 0.6995, 0.7175], ["O", 0.4836, 0.0088, 0.6471], ["Be", 0.7668, 0.4408, 0.843], ["Ti", 0.8531, 0.7023, 0.7252], ["Ti", 0.0082, 0.9472, 0.8868], ["O", 0.5432, 0.689, 0.7509], ["O", 0.5671, 0.5432, 0.8042], ["O", 0.7156, 0.7354, 0.7048], ["O", 0.6299, 0.2572, 0.8434], ["O", 0.9843, 0.5211, 0.6449], ["O", 0.1561, 0.3355, 0.646], ["N", 0.9677, 0.4586, 0.757], ["O", 0.0739, 0.9026, 0.9204], ["Ti", 0.7263, 0.3516, 0.6886], ["O", 0.5651, 0.2944, 0.7786], ["N", 0.0036, 0.5126, 0.9612], ["N", 0.3261, 0.1635, 0.6477], ["O", 0.1918, 0.7017, 0.9207], ["Ti", 0.6035, 0.1748, 0.8038], ["O", 0.8103, 0.8603, 0.8732], ["Ti", 0.174, 0.5016, 0.9383], ["Be", 0.4507, 0.6212, 0.8994], ["Be", 0.1686, 0.6001, 0.8083], ["O", 0.8527, 0.7982, 0.8175], ["N", 0.6795, 0.3151, 0.9616], ["O", 0.4423, 0.6629, 0.696], ["Be", 0.9788, 0.127, 0.9459], ["O", 0.3311, 0.6752, 0.8126], ["Ti", 0.4389, 0.5833, 0.8261], ["O", 0.459, 0.4773, 0.6462], ["O", 0.2614, 0.1787, 0.7377], ["O", 0.3275, 0.669, 0.9636], ["Ti", 0.6701, 0.5141, 0.9033], ["Ti", 0.3183, 0.5152, 0.6764], ["O", 0.0545, 0.1401, 0.6899], ["Be", 0.4669, 0.8344, 0.8072], ["Ti", 0.3854, 0.856, 0.929], ["Ti", 0.9193, 0.5797, 0.7777], ["O", 0.0173, 0.2873, 0.8628], ["N", 0.9884, 0.8372, 0.6932], ["Be", 0.6128, 0.762, 0.9357], ["N", 0.8262, 0.6778, 0.6464], ["Be", 0.6488, 0.4652, 0.7916], ["O", 0.2956, 0.3907, 0.8314], ["N", 0.7377, 0.5598, 0.7582], ["Be", 0.4048, 0.0769, 0.6616], ["Ti", 0.9543, 0.9543, 0.7946], ["O", 0.0125, 0.3715, 0.9155], ["Be", 0.6335, 0.38, 0.7475], ["Ti", 0.3594, 0.3627, 0.9399], ["Ti", 0.5866, 0.1305, 0.8779], ["Ti", 0.6624, 0.7188, 0.7798], ["Ti", 0.817, 0.8204, 0.6675], ["N", 0.3253, 0.1643, 0.9589], ["O", 0.02, 0.7597, 0.752], ["O", 0.8694, 0.166, 0.6461], ["Ti", 0.9641, 0.3026, 0.7797], ["O", 0.8715, 0.6809, 0.9643], ["O", 0.7701, 0.1931, 0.7899], ["O", 0.993, 0.9853, 0.6441], ["N", 0.5813, 0.2825, 0.7177], ["Ti", 0.391, 0.1264, 0.7275], ["O", 0.6783, 0.8334, 0.964], ["Be", 0.8362, 0.744, 0.8513], ["O", 0.4912, 0.4909, 0.9652], ["O", 0.8407, 0.8727, 0.7624], ["Ti", 0.6255, 0.8389, 0.8756], ["O", 0.7898, 0.4828, 0.809], ["O", 0.1636, 0.4379, 0.7061], ["O", 0.8689, 0.3128, 0.6996], ["O", 0.9926, 0.1389, 0.8079], ["O", 0.3399, 0.3614, 0.6926], ["O", 0.6824, 0.8394, 0.6454], ["O", 0.9193, 0.4814, 0.8582], ["O", 0.1106, 0.7005, 0.7983], ["Ti", 0.1402, 0.9831, 0.6709], ["O", 0.4749, 0.9845, 0.8065], ["Be", 0.0132, 0.2042, 0.6611], ["Ti", 0.9785, 0.6644, 0.669], ["N", 0.4929, 0.653, 0.8636], ["O", 0.1644, 0.8565, 0.9655], ["O", 0.6257, 0.6459, 0.9157], ["O", 0.6288, 0.003, 0.8622], ["O", 0.7328, 0.5568, 0.8634], ["Ti", 0.1229, 0.2334, 0.8385], ["Be", 0.9219, 0.6072, 0.8761], ["Be", 0.3803, 0.3229, 0.6619], ["O", 0.1282, 0.0963, 0.8615], ["O", 0.3073, 0.6591, 0.6463], ["O", 0.3212, 0.0268, 0.6928], ["O", 0.1412, 0.6615, 0.6923], ["N", 0.1792, 0.3465, 0.961], ["N", 0.5166, 0.8026, 0.9128], ["Be", 0.1475, 0.9932, 0.9501], ["O", 0.4844, 0.9962, 0.9622], ["N", 0.8592, 0.5471, 0.7032], ["Ti", 0.1637, 0.2603, 0.7184], ["O", 0.6653, 0.3342, 0.6486], ["Ti", 0.0176, 0.6916, 0.9392], ["Ti", 0.5003, 0.1836, 0.9357], ["Ti", 0.8398, 0.3331, 0.9399], ["O", 0.3476, 0.9715, 0.7529], ["O", 0.9838, 0.1094, 0.9115], ["O", 0.8707, 0.5646, 0.9117], ["O", 0.7122, 0.2413, 0.907]]}, "structure_after_r2scan": {"lattice_angstrom": [[9.228, 5.328, 0.0], [-9.228, 5.328, 0.0], [0.0, 0.0, 44.989]], "sites_fractional": [["Si", 0.9942, 0.4998, 0.6082], ["Si", 0.1641, 0.8317, 0.6083], ["Si", 0.9968, 0.9959, 0.6073], ["Si", 0.1612, 0.3338, 0.6093], ["Si", 0.3275, 0.6643, 0.609], ["Si", 0.3292, 0.1637, 0.6094], ["Si", 0.4913, 0.4948, 0.6095], ["Si", 0.6657, 0.8327, 0.6091], ["Si", 0.4975, 0.0004, 0.6106], ["Si", 0.6647, 0.331, 0.6112], ["Si", 0.8272, 0.664, 0.6079], ["Si", 0.8368, 0.1651, 0.6106], ["C", 0.1635, 0.6654, 0.5947], ["C", 0.3309, 0.9986, 0.5949], ["C", 0.1632, 0.1665, 0.5955], ["C", 0.3288, 0.4991, 0.5952], ["C", 0.4972, 0.8324, 0.5967], ["C", 0.4983, 0.3314, 0.5961], ["C", 0.6593, 0.6627, 0.5955], ["C", 0.8313, 0.9978, 0.5947], ["C", 0.6674, 0.1656, 0.5971], ["C", 0.827, 0.4971, 0.595], ["C", 0.9971, 0.8302, 0.5942], ["C", 0.997, 0.3343, 0.5951], ["Si", 0.1662, 0.6665, 0.553], ["Si", 0.3329, 0.9998, 0.5533], ["Si", 0.1661, 0.1667, 0.5533], ["Si", 0.3323, 0.4998, 0.5532], ["Si", 0.4996, 0.8333, 0.5538], ["Si", 0.5002, 0.333, 0.5537], ["Si", 0.665, 0.6655, 0.5533], ["Si", 0.8329, 0.9997, 0.5531], ["Si", 0.6671, 0.1667, 0.5542], ["Si", 0.8315, 0.4988, 0.5532], ["Si", 0.9997, 0.8327, 0.5527], ["Si", 0.9994, 0.3335, 0.5533], ["C", 0.1667, 0.5, 0.5393], ["C", 0.3333, 0.8333, 0.5393], ["C", 0.1667, 1.0, 0.5393], ["C", 0.3333, 0.3333, 0.5393], ["C", 0.5, 0.6667, 0.5393], ["C", 0.5, 0.1667, 0.5393], ["C", 0.6667, 0.5, 0.5393], ["C", 0.8333, 0.8333, 0.5393], ["C", 0.6667, 1.0, 0.5393], ["C", 0.8333, 0.3333, 0.5393], ["C", 0.0, 0.6667, 0.5393], ["C", 0.0, 0.1667, 0.5393], ["Si", 0.1667, 0.5, 0.4972], ["Si", 0.3333, 0.8333, 0.4972], ["Si", 0.1667, 1.0, 0.4972], ["Si", 0.3333, 0.3333, 0.4972], ["Si", 0.5, 0.6667, 0.4972], ["Si", 0.5, 0.1667, 0.4972], ["Si", 0.6667, 0.5, 0.4972], ["Si", 0.8333, 0.8333, 0.4972], ["Si", 0.6667, 1.0, 0.4972], ["Si", 0.8333, 0.3333, 0.4972], ["Si", 0.0, 0.6667, 0.4972], ["Si", 0.0, 0.1667, 0.4972], ["C", 0.1667, 0.6667, 0.4832], ["C", 0.3333, 0.0, 0.4832], ["C", 0.1667, 0.1667, 0.4832], ["C", 0.3333, 0.5, 0.4832], ["C", 0.5, 0.8333, 0.4832], ["C", 0.5, 0.3333, 0.4832], ["C", 0.6667, 0.6667, 0.4832], ["C", 0.8333, 0.0, 0.4832], ["C", 0.6667, 0.1667, 0.4832], ["C", 0.8333, 0.5, 0.4832], ["C", 0.0, 0.8333, 0.4832], ["C", 0.0, 0.3333, 0.4832], ["Si", 0.1667, 0.6667, 0.4412], ["Si", 0.3333, 0.0, 0.4412], ["Si", 0.1667, 0.1667, 0.4412], ["Si", 0.3333, 0.5, 0.4412], ["Si", 0.5, 0.8333, 0.4412], ["Si", 0.5, 0.3333, 0.4412], ["Si", 0.6667, 0.6667, 0.4412], ["Si", 0.8333, 0.0, 0.4412], ["Si", 0.6667, 0.1667, 0.4412], ["Si", 0.8333, 0.5, 0.4412], ["Si", 0.0, 0.8333, 0.4412], ["Si", 0.0, 0.3333, 0.4412], ["C", 1.0, 0.5, 0.4274], ["C", 0.1667, 0.8333, 0.4274], ["C", 0.0, 0.0, 0.4274], ["C", 0.1667, 0.3333, 0.4274], ["C", 0.3333, 0.6667, 0.4274], ["C", 0.3333, 0.1667, 0.4274], ["C", 0.5, 0.5, 0.4274], ["C", 0.6667, 0.8333, 0.4274], ["C", 0.5, 1.0, 0.4274], ["C", 0.6667, 0.3333, 0.4274], ["C", 0.8333, 0.6667, 0.4274], ["C", 0.8333, 0.1667, 0.4274], ["Si", 1.0, 0.5, 0.3853], ["Si", 0.1667, 0.8333, 0.3853], ["Si", 0.0, 0.0, 0.3853], ["Si", 0.1667, 0.3333, 0.3853], ["Si", 0.3333, 0.6667, 0.3853], ["Si", 0.3333, 0.1667, 0.3853], ["Si", 0.5, 0.5, 0.3853], ["Si", 0.6667, 0.8333, 0.3853], ["Si", 0.5, 1.0, 0.3853], ["Si", 0.6667, 0.3333, 0.3853], ["Si", 0.8333, 0.6667, 0.3853], ["Si", 0.8333, 0.1667, 0.3853], ["C", 0.1667, 0.6667, 0.3712], ["C", 0.3333, 0.0, 0.3712], ["C", 0.1667, 0.1667, 0.3712], ["C", 0.3333, 0.5, 0.3712], ["C", 0.5, 0.8333, 0.3712], ["C", 0.5, 0.3333, 0.3712], ["C", 0.6667, 0.6667, 0.3712], ["C", 0.8333, 0.0, 0.3712], ["C", 0.6667, 0.1667, 0.3712], ["C", 0.8333, 0.5, 0.3712], ["C", 0.0, 0.8333, 0.3712], ["C", 0.0, 0.3333, 0.3712], ["H", 0.1667, 0.6667, 0.3475], ["H", 0.3333, 0.0, 0.3475], ["H", 0.1667, 0.1667, 0.3475], ["H", 0.3333, 0.5, 0.3475], ["H", 0.5, 0.8333, 0.3475], ["H", 0.5, 0.3333, 0.3475], ["H", 0.6667, 0.6667, 0.3475], ["H", 0.8333, 0.0, 0.3475], ["H", 0.6667, 0.1667, 0.3475], ["H", 0.8333, 0.5, 0.3475], ["H", 0.0, 0.8333, 0.3475], ["H", 0.0, 0.3333, 0.3475], ["Si", 0.0027, 0.5028, 1.0], ["Si", 0.1693, 0.8373, 0.002], ["Si", 0.0038, 0.0035, 0.0012], ["Si", 0.1721, 0.3367, 0.9998], ["Si", 0.3362, 0.6681, 0.9999], ["Si", 0.3346, 0.1671, 0.9987], ["Si", 0.5025, 0.4999, 0.0016], ["Si", 0.6706, 0.8327, 0.9992], ["Si", 0.4999, 0.9976, 0.9993], ["Si", 0.6707, 0.3321, 0.9991], ["Si", 0.8404, 0.669, 0.9999], ["Si", 0.8389, 0.1672, 0.9991], ["C", 0.1694, 0.6691, 0.014], ["C", 0.3372, 0.0028, 0.0141], ["C", 0.1708, 0.1696, 0.0141], ["C", 0.3367, 0.5027, 0.0145], ["C", 0.5032, 0.8338, 0.0132], ["C", 0.5029, 0.3319, 0.0134], ["C", 0.6711, 0.6668, 0.0134], ["C", 0.8357, 0.0009, 0.0135], ["C", 0.6694, 0.1641, 0.0128], ["C", 0.8351, 0.5, 0.0138], ["C", 0.0022, 0.8364, 0.0149], ["C", 0.003, 0.335, 0.0134], ["Si", 0.1669, 0.6668, 0.056], ["Si", 0.3342, 0.001, 0.056], ["Si", 0.1679, 0.1675, 0.0559], ["Si", 0.3335, 0.5004, 0.0561], ["Si", 0.5005, 0.8334, 0.0556], ["Si", 0.5003, 0.3324, 0.0557], ["Si", 0.6677, 0.6666, 0.0557], ["Si", 0.8335, 0.0003, 0.0558], ["Si", 0.6672, 0.1659, 0.0554], ["Si", 0.8332, 0.4997, 0.0558], ["Si", 1.0, 0.8338, 0.0564], ["Si", 0.0004, 0.3335, 0.0556], ["C", 0.1667, 0.5, 0.0698], ["C", 0.3333, 0.8333, 0.0698], ["C", 0.1667, 1.0, 0.0698], ["C", 0.3333, 0.3333, 0.0698], ["C", 0.5, 0.6667, 0.0698], ["C", 0.5, 0.1667, 0.0698], ["C", 0.6667, 0.5, 0.0698], ["C", 0.8333, 0.8333, 0.0698], ["C", 0.6667, 1.0, 0.0698], ["C", 0.8333, 0.3333, 0.0698], ["C", 0.0, 0.6667, 0.0698], ["C", 0.0, 0.1667, 0.0698], ["Si", 0.1667, 0.5, 0.1119], ["Si", 0.3333, 0.8333, 0.1119], ["Si", 0.1667, 1.0, 0.1119], ["Si", 0.3333, 0.3333, 0.1119], ["Si", 0.5, 0.6667, 0.1119], ["Si", 0.5, 0.1667, 0.1119], ["Si", 0.6667, 0.5, 0.1119], ["Si", 0.8333, 0.8333, 0.1119], ["Si", 0.6667, 1.0, 0.1119], ["Si", 0.8333, 0.3333, 0.1119], ["Si", 0.0, 0.6667, 0.1119], ["Si", 0.0, 0.1667, 0.1119], ["C", 0.1667, 0.6667, 0.1259], ["C", 0.3333, 0.0, 0.1259], ["C", 0.1667, 0.1667, 0.1259], ["C", 0.3333, 0.5, 0.1259], ["C", 0.5, 0.8333, 0.1259], ["C", 0.5, 0.3333, 0.1259], ["C", 0.6667, 0.6667, 0.1259], ["C", 0.8333, 0.0, 0.1259], ["C", 0.6667, 0.1667, 0.1259], ["C", 0.8333, 0.5, 0.1259], ["C", 0.0, 0.8333, 0.1259], ["C", 0.0, 0.3333, 0.1259], ["Si", 0.1667, 0.6667, 0.1679], ["Si", 0.3333, 0.0, 0.1679], ["Si", 0.1667, 0.1667, 0.1679], ["Si", 0.3333, 0.5, 0.1679], ["Si", 0.5, 0.8333, 0.1679], ["Si", 0.5, 0.3333, 0.1679], ["Si", 0.6667, 0.6667, 0.1679], ["Si", 0.8333, 0.0, 0.1679], ["Si", 0.6667, 0.1667, 0.1679], ["Si", 0.8333, 0.5, 0.1679], ["Si", 0.0, 0.8333, 0.1679], ["Si", 0.0, 0.3333, 0.1679], ["C", 1.0, 0.5, 0.1818], ["C", 0.1667, 0.8333, 0.1818], ["C", 0.0, 0.0, 0.1818], ["C", 0.1667, 0.3333, 0.1818], ["C", 0.3333, 0.6667, 0.1818], ["C", 0.3333, 0.1667, 0.1818], ["C", 0.5, 0.5, 0.1818], ["C", 0.6667, 0.8333, 0.1818], ["C", 0.5, 1.0, 0.1818], ["C", 0.6667, 0.3333, 0.1818], ["C", 0.8333, 0.6667, 0.1818], ["C", 0.8333, 0.1667, 0.1818], ["Si", 1.0, 0.5, 0.2239], ["Si", 0.1667, 0.8333, 0.2239], ["Si", 0.0, 0.0, 0.2239], ["Si", 0.1667, 0.3333, 0.2239], ["Si", 0.3333, 0.6667, 0.2239], ["Si", 0.3333, 0.1667, 0.2239], ["Si", 0.5, 0.5, 0.2239], ["Si", 0.6667, 0.8333, 0.2239], ["Si", 0.5, 1.0, 0.2239], ["Si", 0.6667, 0.3333, 0.2239], ["Si", 0.8333, 0.6667, 0.2239], ["Si", 0.8333, 0.1667, 0.2239], ["C", 0.1667, 0.6667, 0.2379], ["C", 0.3333, 0.0, 0.2379], ["C", 0.1667, 0.1667, 0.2379], ["C", 0.3333, 0.5, 0.2379], ["C", 0.5, 0.8333, 0.2379], ["C", 0.5, 0.3333, 0.2379], ["C", 0.6667, 0.6667, 0.2379], ["C", 0.8333, 0.0, 0.2379], ["C", 0.6667, 0.1667, 0.2379], ["C", 0.8333, 0.5, 0.2379], ["C", 0.0, 0.8333, 0.2379], ["C", 0.0, 0.3333, 0.2379], ["H", 0.1667, 0.6667, 0.2617], ["H", 0.3333, 0.0, 0.2617], ["H", 0.1667, 0.1667, 0.2617], ["H", 0.3333, 0.5, 0.2617], ["H", 0.5, 0.8333, 0.2617], ["H", 0.5, 0.3333, 0.2617], ["H", 0.6667, 0.6667, 0.2617], ["H", 0.8333, 0.0, 0.2617], ["H", 0.6667, 0.1667, 0.2617], ["H", 0.8333, 0.5, 0.2617], ["H", 0.0, 0.8333, 0.2617], ["H", 0.0, 0.3333, 0.2617], ["N", 0.1627, 0.8263, 0.6476], ["Ti", 0.0184, 0.4772, 0.7142], ["O", 0.3191, 0.48, 0.9135], ["O", 0.0552, 0.2474, 0.7524], ["O", 0.8622, 0.1747, 0.9614], ["O", 0.1373, 0.9751, 0.793], ["Be", 0.2376, 0.7315, 0.664], ["O", 0.9821, 0.7623, 0.8696], ["N", 0.4994, 0.3293, 0.9134], ["O", 0.0181, 0.0182, 0.9645], ["Be", 0.9991, 0.2381, 0.8965], ["N", 0.4334, 0.0211, 0.9064], ["Ti", 0.1862, 0.858, 0.7745], ["O", 0.0624, 0.424, 0.8139], ["O", 0.5939, 0.7852, 0.8063], ["Be", 0.9963, 0.3952, 0.8467], ["Be", 0.5684, 0.6878, 0.7167], ["O", 0.4859, 0.0053, 0.6465], ["Be", 0.7661, 0.4275, 0.8435], ["Ti", 0.8597, 0.6962, 0.7247], ["Ti", 0.0069, 0.9364, 0.8871], ["O", 0.5448, 0.6709, 0.75], ["O", 0.5679, 0.5295, 0.804], ["O", 0.7203, 0.7265, 0.7043], ["O", 0.6304, 0.2462, 0.8438], ["O", 0.9849, 0.5173, 0.6443], ["O", 0.1555, 0.3354, 0.6461], ["N", 0.9665, 0.4491, 0.7567], ["O", 0.0763, 0.899, 0.9205], ["Ti", 0.7292, 0.3455, 0.6879], ["O", 0.5683, 0.2821, 0.7786], ["N", 0.0072, 0.5107, 0.9611], ["N", 0.3264, 0.1577, 0.6477], ["O", 0.195, 0.6984, 0.9202], ["Ti", 0.6065, 0.1633, 0.8042], ["O", 0.8076, 0.8469, 0.8743], ["Ti", 0.179, 0.4978, 0.9382], ["Be", 0.4554, 0.6103, 0.8993], ["Be", 0.1714, 0.5909, 0.8086], ["O", 0.8525, 0.7843, 0.8193], ["N", 0.6796, 0.3122, 0.9609], ["O", 0.4494, 0.6599, 0.6951], ["Be", 0.9591, 0.1041, 0.9453], ["O", 0.334, 0.6638, 0.812], ["Ti", 0.4411, 0.5716, 0.8259], ["O", 0.4579, 0.4723, 0.6458], ["O", 0.2637, 0.1684, 0.7358], ["O", 0.3298, 0.6673, 0.9634], ["Ti", 0.6697, 0.5021, 0.9049], ["Ti", 0.3216, 0.5125, 0.6758], ["O", 0.0473, 0.1429, 0.6904], ["Be", 0.4705, 0.8223, 0.8066], ["Ti", 0.3878, 0.849, 0.9293], ["Ti", 0.9186, 0.5687, 0.7781], ["O", 0.0197, 0.2784, 0.8631], ["N", 0.9937, 0.833, 0.6936], ["Be", 0.6119, 0.7518, 0.9361], ["N", 0.8304, 0.6753, 0.6463], ["Be", 0.6506, 0.4514, 0.792], ["O", 0.297, 0.3797, 0.8308], ["N", 0.7411, 0.5486, 0.7584], ["Be", 0.4106, 0.0757, 0.6612], ["Ti", 0.9521, 0.9407, 0.7964], ["O", 0.0145, 0.3655, 0.9157], ["Be", 0.6375, 0.3683, 0.7479], ["Ti", 0.3605, 0.3585, 0.9403], ["Ti", 0.588, 0.121, 0.8784], ["Ti", 0.6634, 0.7029, 0.7791], ["Ti", 0.8202, 0.8171, 0.6674], ["N", 0.3261, 0.1615, 0.9589], ["O", 0.0231, 0.7478, 0.7518], ["O", 0.868, 0.1646, 0.6457], ["Ti", 0.9668, 0.2949, 0.7798], ["O", 0.8712, 0.6761, 0.9639], ["O", 0.7728, 0.1828, 0.79], ["O", 0.9973, 0.9795, 0.6444], ["N", 0.5862, 0.2724, 0.7176], ["Ti", 0.3934, 0.1149, 0.7271], ["O", 0.6792, 0.8311, 0.9637], ["Be", 0.833, 0.7298, 0.8529], ["O", 0.4931, 0.4871, 0.9651], ["O", 0.8435, 0.8599, 0.7635], ["Ti", 0.6252, 0.8311, 0.8759], ["O", 0.7898, 0.4702, 0.8096], ["O", 0.1698, 0.4361, 0.7064], ["O", 0.8758, 0.3106, 0.6983], ["O", 0.9953, 0.1294, 0.8084], ["O", 0.3404, 0.3562, 0.692], ["O", 0.6863, 0.8355, 0.6454], ["O", 0.9197, 0.47, 0.8586], ["O", 0.113, 0.69, 0.7983], ["Ti", 0.1448, 0.9729, 0.67], ["O", 0.4795, 0.9728, 0.8061], ["Be", 0.0105, 0.2108, 0.6618], ["Ti", 0.9789, 0.6566, 0.6684], ["N", 0.4962, 0.6447, 0.8634], ["O", 0.1645, 0.8519, 0.9655], ["O", 0.6195, 0.6323, 0.9161], ["O", 0.6344, 0.9972, 0.8619], ["O", 0.7325, 0.5437, 0.8648], ["Ti", 0.1244, 0.2226, 0.8389], ["Be", 0.9188, 0.5931, 0.8769], ["Be", 0.3812, 0.3176, 0.6616], ["O", 0.1267, 0.0819, 0.861], ["O", 0.3079, 0.6546, 0.646], ["O", 0.3267, 0.0185, 0.6921], ["O", 0.142, 0.6546, 0.6919], ["N", 0.1872, 0.3504, 0.9614], ["N", 0.517, 0.7928, 0.9127], ["Be", 0.1467, 0.9878, 0.9503], ["O", 0.4837, 0.993, 0.9623], ["N", 0.8589, 0.5409, 0.7024], ["Ti", 0.1665, 0.2555, 0.718], ["O", 0.6651, 0.3311, 0.6484], ["Ti", 0.0195, 0.6847, 0.9398], ["Ti", 0.4992, 0.1769, 0.937], ["Ti", 0.8432, 0.3341, 0.9389], ["O", 0.3465, 0.9595, 0.7525], ["O", 0.9758, 0.0981, 0.9113], ["O", 0.8725, 0.5505, 0.9125], ["O", 0.7167, 0.2351, 0.9066]]}, "definitions": "The barrier for holes is the channel's valence edge less the insulator's, and that for electrons is the insulator's conduction edge less the channel's. By our own rule, the glass's valence edge passes over one filled level for every 20 anions, which in oxides usually puts it 0.2 to 0.7 eV under the highest, and with nitrogen can put it further. Its conduction edge passes over up to as many empty levels that are spread over fewer than ten atoms.", "run_times": ["r²SCAN and HSE06 on the channel's crystal (8 atoms): 8 s on 16 vCPUs (Intel Xeon).", "melt, quench and vibrations of the glass with PET-MAD, 6 runs (118 atoms): 3,501 to 4,304 s each on 4 vCPUs (AMD EPYC).", "r²SCAN relaxation of the glass in the DFT code, 6 runs (118 atoms): 172 to 465 s each on 16 vCPUs (AMD EPYC, Intel Xeon).", "levels of the glass in the DFT code, once with HSE06 and twice with dielectric-dependent PBE0, 6 runs (118 atoms): 264 to 665 s each on 16 vCPUs (AMD EPYC, Intel Xeon).", "melt and quench of the insulator on the channel with PET-MAD, 10 runs (289 atoms): 731 to 1,767 s each on 16 vCPUs (AMD EPYC, Intel Xeon).", "r²SCAN relaxation of the stack in the DFT code, 10 runs (385 atoms): 224 to 395 s each on 16 vCPUs (Intel Xeon)."]}